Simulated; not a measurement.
{"formula": "BaGa(BO3)F2", "space_group": "P6_3/m", "property": "electronic permittivity and Born charges", "method": {"name": "HSE06 perturbation theory, with the ions held, on the structure from r²SCAN", "program": "dft", "known_error": "In our tests of HSE06 on 19 crystals without moments, the electronic permittivity was typically 2% from the measured one, and at worst 35% too low."}, "notes": ["The indices and the reflectance, at normal incidence, hold well below the gap and above the vibrations, and the polarisability is by Clausius and Mossotti's relation. A single permittivity is a mean over directions, and the single index and the reflectance follow from the mean electronic permittivity. The principal indices are listed lowest first, and the birefringence is their spread.", "Tensors have x along a and y in the plane of a and b, and a Born tensor is that of the atom at its site's listed position, with a row for each direction of the field.", "The structure's stability wasn't tested in HSE06.", "The remaining notes are on the crystal's structure and ground state.", "The gap in r²SCAN is typically 20 to 30% too narrow, by our tests."], "structure": {"cell": {"a": 4.894, "c": 9.579}, "sites": [["Ba", "2b", 0, 0, 0], ["Ga", "2c", "1/3", "2/3", 0.25], ["B", "2d", "2/3", "1/3", 0.25], ["O", "6h", 0.3753, 0.0652, 0.25], ["F", "4f", "1/3", "2/3", 0.0457]], "relaxed_in": "r²SCAN", "starting_structure": "a measured one from the Crystallography Open Database"}, "values": {"electronic_permittivity": 2.74, "refractive_index": 1.65, "principal_refractive_indices": [1.618, 1.673, 1.673], "birefringence": 0.055, "reflectance_below_the_gap": 0.061, "electronic_polarisability_Å3_per_formula_unit": 8.7, "electronic_permittivity_tensor": [[2.8, 0, 0], [0, 2.8, 0], [0, 0, 2.62]], "born_charges_e": [{"site": "Ba", "mean": 2.72, "tensor": [[2.68, -0.01, 0], [0.01, 2.68, 0], [0, 0, 2.8]]}, {"site": "Ga", "mean": 2.98, "tensor": [[2.98, 0.13, 0], [-0.13, 2.98, 0], [0, 0, 2.98]]}, {"site": "B", "mean": 2.15, "tensor": [[2.8, -0.37, 0], [0.37, 2.8, 0], [0, 0, 0.86]]}, {"site": "O", "mean": -1.77, "tensor": [[-1.65, -0.25, 0], [-0.43, -2.43, 0], [0, 0, -1.21]]}, {"site": "F", "mean": -1.28, "tensor": [[-1.17, -0.02, 0], [0.02, -1.17, 0], [0, 0, -1.5]]}]}, "ground_state": {"method": "r²SCAN", "program": "dft", "energy_above_hull_meV_per_atom": 0, "magnetic_order": "none"}, "run_times": {"this_property": ["HSE06 single point (16 atoms, 18 k-points): 8 s on 16 vCPUs (AMD EPYC).", "HSE06 DFPT permittivity and Born charges with their ground state (16 atoms, 18 k-points): 1.9 min on 16 vCPUs (AMD EPYC).", "Together these used 33 vCPU-minutes."]}}